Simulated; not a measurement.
{"formula": "Ba2SnVO6", "space_group": "I4/mmm", "property": "orbital make-up of the electronic states", "method": {"name": "r²SCAN+U (U = 1 eV on V), with Löwdin's projections of the states", "program": "our DFT code", "known_error": "In our tests on eleven compounds of Cr to Ni, VASP's U, which acts on other orbitals than our DFT code's, gave the d states 1 to 9 points more of the valence edge, in one made the lowest empty state another band's, and moved the d states' centre up by up to 0.4 eV and the anion's p down by up to 0.6 in the five where those were compared, while another choice of orbitals often changes a share by 10 to 60% of itself."}, "notes": ["Our DFT code projects the states on free atoms' orbitals, made orthogonal by Löwdin's method, and our own script averages over energy, so counts and shares are approximate.", "A shell's centre is the mean energy of the middle 80% of its filled states, over all its element's atoms, and its marks are the means around their 10% and 90% points. Its count includes its share of the bonds, so a formally empty shell has one too.", "What a shell has below the lowest energy that is counted, as in the 2s bands of N, O and F, is left out, so its count can be short.", "Energies are from the valence-band top, and states are counted down to −12 eV, or −17 for Ba 5p and Sn 5s. A shell may have gaps between its marks, so its centre is a mean and needn't be a level. Weight in a distant band can pull a mark far out, and the centre too.", "The U lowers the filled states of the shell that it acts on and raises the empty ones, so these figures depend on its size.", "The shares of the highest filled and the lowest empty state are means over any states that are degenerate with them. Those within 0.3 eV can differ, since a flatter band nearby can outweigh that state.", "The rest of the states lies in shells that aren't named, such as most elements' outer s, or in no orbital, as between the atoms. Most metals' empty p shells aren't projected on, so their neighbours' counts and shares take in part of that weight.", "The empty d shell of Ba is projected on for the shares, and not for the counts.", "The d shell of Ba is wide enough to take in part of the neighbours' states, so its weight in the filled states can be too high.", "These states are calculated without spin–orbit coupling, which would split Ba 5p and Sn 5p.", "The remaining notes are on the crystal's structure and ground state.", "r²SCAN+U can choose the wrong magnetic order, or give one to a crystal that really has none.", "A U can give moments to a compound with one d electron that really has none, as it does the metal SrVO₃, and VO₂, whose ions really pair."], "caution": "The crystal's structure or ground state is in some doubt; see the notes after the results.", "structure": {"cell": {"a": 5.768, "c": 7.969}, "sites": [["Ba", "4d", 0, 0.5, 0.25], ["Sn", "2a", 0, 0, 0], ["V", "2b", 0, 0, 0.5], ["O", "4e", 0, 0, 0.2656], ["O", "8h", 0.2523, 0.2523, 0]], "relaxed_in": "r²SCAN+U (U = 1 eV on V)", "starting_structure": "a calculated one from the Alexandria database"}, "values": {"filled_shells": {"Ba 5p": {"electrons_per_atom": 5.9, "centre_eV": -11.17, "lower_mark_eV": -11.5, "upper_mark_eV": -9.6}, "Sn 5s": {"electrons_per_atom": 0.6, "centre_eV": -7.7, "lower_mark_eV": -8.0, "upper_mark_eV": -6.9}, "Sn 5p": {"electrons_per_atom": 0.9, "centre_eV": -5.05, "lower_mark_eV": -7.4, "upper_mark_eV": -2.8}, "V 3d": {"electrons_per_atom": 2.9, "centre_eV": -3.39, "lower_mark_eV": -5.7, "upper_mark_eV": -0.1}, "O 2p": {"electrons_per_atom": 5.1, "centre_eV": -2.98, "lower_mark_eV": -5.8, "upper_mark_eV": -1.5}}, "shares_within_0.3_eV_of_the_valence_band_top_percent": {"V 3d": 59, "O 2p": 35, "Ba 5d": 3, "the rest": 2}, "shares_within_0.3_eV_of_the_conduction_band_bottom_percent": {"V 3d": 76, "O 2p": 19, "Ba 5d": 3, "Sn 5p": 1, "the rest": 2}, "shares_of_the_highest_filled_state_percent": {"V 3d": 55, "O 2p": 41, "Ba 5d": 1, "the rest": 2}, "shares_of_the_lowest_empty_state_percent": {"V 3d": 78, "O 2p": 15, "Ba 5d": 4, "the rest": 3}}, "ground_state": {"method": "r²SCAN+U", "program": "our DFT code", "energy_above_hull_meV_per_atom": 86, "magnetic_order": "antiferromagnetic"}, "notes_on_the_results": {"notes": ["The highest energy at which Ba 5p holds most of the states is −10.83 eV, and the next band begins 2.50 eV above that.", "The remaining notes are on the crystal's structure and ground state.", "The electrons with a U may settle in several states, and this is the lowest that a search found in this cell."]}, "run_times": {"this_property": ["Our DFT code, r²SCAN+U single point with density of states, 2 runs (20 atoms, 75 k-points, 700-point k-mesh for the density of states, spin-polarised): 64 to 66 s each on 16 vCPUs (AMD EPYC).", "Of these, the runs added for the analysis of the shells (methods run: r²SCAN+U) used 17 vCPU-minutes.", "Of these, the runs added for the analysis of the band edges (methods run: r²SCAN+U) used 18 vCPU-minutes.", "A calculation may also rest on runs that weren't added for it."]}}